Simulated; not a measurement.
{"formula": "C9H14CuF3O3S", "space_group": "P-1", "property": "relaxed structure and formation energy", "method": {"name": "r²SCAN+rVV10", "program": "dft", "known_error": "On molecular and organic crystals with hydrogen in our tests, none with a Hubbard U, it put 14 formation energies 0.1 eV per atom below their measured enthalpies, and made volumes 5% too small, on average. Its competing phases and elements may have used any of our builds. Put on one zero, their energies agreed within 0.13 meV per atom in nine of ten, but about one magnetic run in fifty ended in another state."}, "notes": ["The hull is built from a list of measured and predicted phases of these elements, in the same method. Most of those were relaxed by a learned potential and then loosely by DFT, which in a few left the potential's cell as it was.", "In our tests the cohesive energies of 22 transition metals missed by 0.4 eV per atom on average, and a compound carries its elements' errors in proportion.", "The formation energy leaves out zero-point energy, which matters with so much hydrogen.", "An organic compound can lie far above the hull and still keep, since its bonds change only over high barriers.", "The groups are judged by their atoms' distances, and leave out bonds to metals.", "A label such as H1 counts that element's sites, in the structure's order.", "Our list of phases has no other structure of this formula, so none was compared.", "r²SCAN binds monovalent Cu in oxides too weakly against divalent Cu and the metal, by about 0.1 eV for each Cu atom in our test against measurement. So it makes Cu₂O unstable against CuO and Cu, though the real one is stable.", "r²SCAN+rVV10 puts Cu's and Ag's filled d levels too high, so such a compound's gap is typically 0.6 to 1.1 eV too narrow, and can close."], "values": {"formation_energy_eV_per_atom": -0.49, "energy_above_hull_meV_per_atom": 240, "cohesive_energy_eV_per_atom": 4.38, "band_gap_eV": 4.17, "gap_is_direct": false, "least_direct_gap_eV": 4.2, "density_g_per_cm3": 1.85, "volume_Å3_per_atom": 9.34, "magnetic_order": "none", "covalent_groups_of_non_metals_per_formula_unit": {"C8H14": 1, "CF3O3S": 1}, "dimensions_of_bonding": 1, "is_polar": false, "nearest_neighbours_Å": {"H–C": 1.09, "C–F": 1.33, "O–S": 1.43, "Cu–C": 1.98}, "neighbours": {"Cu": "2 C at 1.98 and 1.99 Å and 3 O (1 at 2.01, 1 at 2.02 and 1 at 2.48 Å)", "H1, H2, H3, H4, H5, H6, H7, H8, H9, H10, H11, H12, H13 and H14": "1 C at 1.09 to 1.10 Å", "C1 and C3": "1 H at 1.09 Å, 2 C at 1.39 to 1.51 Å (C–C–C 124 to 125°) and 1 Cu at 1.98 to 1.99 Å", "C2, C4, C5, C6, C7 and C8": "2 H at 1.09 to 1.10 Å (105 to 107° apart) and 2 C at 1.50 to 1.54 Å (C–C–C 110 to 116°)", "C9": "3 F (2 at 1.33 and 1 at 1.34 Å) and 1 S at 1.85 Å", "O1": "1 S at 1.48 Å and 2 Cu at 2.02 and 2.48 Å", "O2": "1 S at 1.43 Å", "O3": "1 S at 1.46 Å and 1 Cu at 2.01 Å (S–O–Cu 131°)", "S": "3 O (1 at 1.43, 1 at 1.46 and 1 at 1.48 Å) and 1 C at 1.85 Å", "F1, F2 and F3": "1 C at 1.33 to 1.34 Å"}, "shortest_distances_of_other_pairs_Å": {"Cu–Cu": 3.61}, "lowest_mixture_of_other_formulas": [{"formula": "(H3O)F", "space_group": "Pnma", "share_of_atoms": 0.484, "formation_energy_eV_per_atom": -1.363, "structure_is_from": "the Materials Project"}, {"formula": "C", "share_of_atoms": 0.25}, {"formula": "CH4", "space_group": "I-43m", "share_of_atoms": 0.202, "formation_energy_eV_per_atom": -0.258, "structure_is_from": "the Materials Project"}, {"formula": "CuS", "space_group": "R-3m", "share_of_atoms": 0.065, "formation_energy_eV_per_atom": -0.291, "structure_is_from": "our own calculations"}], "energy_above_that_mixture_meV_per_atom": 240}, "structure": {"cell": {"a": 4.962, "b": 10.735, "c": 11.194, "alpha": 89.83, "beta": 78.53, "gamma": 82.31}, "sites": [["Cu", "2i", 0.1464, 0.1237, 0.4107], ["H", "2i", 0.0602, 0.6758, 0.0537], ["H", "2i", 0.0262, 0.4935, 0.1958], ["H", "2i", 0.1235, 0.8826, 0.9691], ["H", "2i", 0.1467, 0.6775, 0.6236], ["H", "2i", 0.1737, 0.6664, 0.8959], ["H", "2i", 0.2062, 0.8702, 0.7176], ["H", "2i", 0.1922, 0.0029, 0.1441], ["H", "2i", 0.2164, 0.1226, 0.9512], ["H", "2i", 0.2543, 0.4484, 0.9785], ["H", "2i", 0.3011, 0.3999, 0.3507], ["H", "2i", 0.3847, 0.4982, 0.1604], ["H", "2i", 0.3935, 0.1262, 0.1385], ["H", "2i", 0.4442, 0.3115, 0.0181], ["H", "2i", 0.4648, 0.2816, 0.2431], ["C", "2i", -0.0021, 0.1606, 0.2607], ["C", "2i", 0.0054, 0.3004, 0.0321], ["C", "2i", 0.0336, 0.2714, 0.3159], ["C", "2i", 0.0674, 0.1571, 0.0341], ["C", "2i", 0.1814, 0.1052, 0.1451], ["C", "2i", 0.2275, 0.4346, 0.1694], ["C", "2i", 0.2459, 0.3729, 0.0444], ["C", "2i", 0.2715, 0.345, 0.2733], ["C", "2i", 0.4068, 0.7315, 0.3071], ["O", "2i", 0.2517, 0.9392, 0.4408], ["O", "2i", 0.3351, 0.0695, 0.7222], ["O", "2i", 0.324, 0.1947, 0.5373], ["S", "2i", 0.484, 0.1331, 0.6227], ["F", "2i", 0.2691, 0.6625, 0.391], ["F", "2i", 0.2455, 0.7713, 0.2291], ["F", "2i", 0.3669, 0.3404, 0.7532]], "relaxed_in": "r²SCAN+rVV10", "before_relaxation": {"source": "a measured one from the Crystallography Open Database", "space_group": "P-1", "cell": {"a": 5.093, "b": 10.935, "c": 11.387, "alpha": 89.27, "beta": 78.64, "gamma": 82.87}, "sites": [["Cu", "2i", 0.147, 0.1167, 0.4076], ["H", "2i", 0.0202, 0.6856, 0.052], ["H", "2i", 0.0396, 0.4735, 0.1878], ["H", "2i", 0.0765, 0.8831, 0.9729], ["H", "2i", 0.0998, 0.7079, 0.6258], ["H", "2i", 0.1329, 0.6808, 0.9124], ["H", "2i", 0.1398, 0.8864, 0.7126], ["H", "2i", 0.2058, 0.0139, 0.1434], ["H", "2i", 0.2233, 0.1248, 0.9595], ["H", "2i", 0.2627, 0.4335, 0.983], ["H", "2i", 0.2846, 0.3879, 0.3379], ["H", "2i", 0.3503, 0.4883, 0.1606], ["H", "2i", 0.3736, 0.1274, 0.1403], ["H", "2i", 0.423, 0.3141, 0.0264], ["H", "2i", 0.4314, 0.2843, 0.2433], ["C", "2i", 0.0051, 0.1565, 0.2534], ["C", "2i", 0.027, 0.2932, 0.0258], ["C", "2i", 0.0338, 0.2636, 0.3077], ["C", "2i", 0.0883, 0.1532, 0.0307], ["C", "2i", 0.1929, 0.1041, 0.1426], ["C", "2i", 0.221, 0.4281, 0.1665], ["C", "2i", 0.2513, 0.3683, 0.043], ["C", "2i", 0.2638, 0.3398, 0.269], ["C", "2i", 0.4143, 0.7268, 0.3208], ["O", "2i", 0.2402, 0.9325, 0.4363], ["O", "2i", 0.3384, 0.0771, 0.7086], ["O", "2i", 0.361, 0.1895, 0.5192], ["S", "2i", 0.4966, 0.1367, 0.6126], ["F", "2i", 0.2606, 0.6649, 0.4001], ["F", "2i", 0.2844, 0.7588, 0.2337], ["F", "2i", 0.3657, 0.347, 0.7251]]}}, "measured": ["Measured at 203 K: a = 5.093 Å, b = 10.935 Å, c = 11.387 Å, α = 89.27°, β = 78.64° and γ = 82.87° (Pampaloni et al., Organometallics, 2007; COD 4073437). The relaxed volume is 6.2% smaller. In the measured cell, the relaxed fractional coordinates put the farthest atom 0.38 Å from its measured place."], "notes_on_the_results": {"notes": ["DFT reaches this structure both by itself and after a learned potential has taken the relaxation's first steps. No distortion of lower symmetry was looked for, except any that an order of spins or orbitals brings, so the crystal may be unstable against one.", "Its volume ends 6% smaller than in the measured structure from which it began. The calculation leaves out thermal and zero-point expansion.", "Through its 3 O, Cu shares an edge with 1 Cu, and corners with 3 S. Through its 3 O, S shares corners with 3 Cu. That count leaves out C and F.", "The strongest bonds, judged by their lengths, form chains, and the shortest contact between those is H–H at 2.26 Å. Between atoms other than H it is C–F at 3.21 Å.", "The formation energy is relative to fcc Cu, H₂ molecules, graphite, O₂ molecules, orthorhombic S₈ and F₂ molecules.", "The CuS in the mixture lies 8 meV per atom below a measured form, which is in space group P6_3/mmc (COD 9009723).", "No moments survive from a start with parallel spins.", "The band gap is indirect, from a point near k = (0.42, −0.06, 0.5) to the zone-boundary point k = (0, 0.5, −0.5). The least direct gap lies at a point near k = (0.14, 0.49, 0.37). Here k is in the reciprocal axes of the conventional cell."]}, "run_times": {"relaxation_and_ground_state": ["The learned potential PET-MAD, first guess at the structure, which DFT may not use (62 atoms): 47 s on 4 vCPUs (AMD EPYC).", "r²SCAN+rVV10 single point, 2 runs (62 atoms, spin-polarised): 15 s (20 k-points) and 17 s (16 k-points) on 16 vCPUs (AMD EPYC).", "r²SCAN+rVV10 relaxation, 4 runs (62 atoms): from 17 s (16 k-points, 5 steps) to 46 s (16 k-points, 13 steps) on 16 vCPUs (AMD EPYC), summing to 2.3 min.", "r²SCAN+rVV10 single point with band energies, 2 runs (62 atoms, 20 k-points): 29 s (bands at 54 k-points) and 41 s (bands at 105 k-points) on 16 vCPUs (AMD EPYC).", "Together these used 68 vCPU-minutes."]}}